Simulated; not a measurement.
{"material": "GaN with Ca on 12.5% of the cation sites and Ge on 12.5% of the cation sites, stress-free", "series": ["GaN with 6 Ca on cation sites and 6 X on cation sites, in a cell of 48 formula units, stress-free: the element X changes", "GaN with 6 X on cation sites and 6 Ge on cation sites, in a cell of 48 formula units, stress-free: the element X changes", "GaN with n Ca on cation sites and n Ge on cation sites, in a cell of 48 formula units, stress-free: the number n changes"], "method": "Plane-wave PAW DFT in our DFT code, with static nuclei, in a neutral periodic cell of 48 formula units, Ga36Ca6Ge6N48. Structures were searched with the learned potential PET-MAD, which also proposed the steps, and relaxed on r²SCAN+rVV10's forces at the k-point (¼, ¼, ¼). Values in r²SCAN, PBEsol and LDA are each relaxed again in that functional, on its own lattice, and HSE06's are single points on the r²SCAN+rVV10 structures. Energies, gaps and charges are taken on four k-points that include Γ, after a search for lower electronic states, which also tries spin in the main method, and in the others if the gap is narrow. A gap is between the last filled and the first empty level there, a defect's included. The smooth cutoff is centred at 570 eV, or 510 eV in HSE06. The cell's size and c/a are free, and it keeps its hexagonal shape. The cations are in one fixed quasi-random arrangement. Coordinations are Hoppe's effective ones, with their weighted bond lengths. The dopants' and vacancies' sites aren't searched again in the reversed state, so it can differ in energy. Uniform reversal is a climbing elastic band on which the columns of atoms along c are held in step. The atoms are otherwise free. A barrier is its top over the starting state. That top wasn't tested for a second unstable direction, so a lower way may lie beside it. The polarisation is half the charge that a reversal moves along c, by Berry phases. Those phases, and the images' and the reversed state's energies, are at (¼, ¼, ¼). The steepest slope is the field along c at which the band's own path would run downhill throughout. Nothing is relaxed in a field, so it only estimates the intrinsic coercive field. Real films switch by nuclei and moving walls, at lower fields. The free path holds no atoms, and its barrier depends on the cell's size. It was searched with PET-MAD, on which its way between the saddles rests. The other methods have only the saddle that is highest in the main one.", "known_errors": ["The checks against measurements give mean differences, for r²SCAN+rVV10 unless another method is named. Our marks were set beforehand. A value's is in brackets, and changes between compositions or stresses have to be within 50% of their size, with 80% going the right way.", "The polarisation, against the remanent one of AlScN, AlBN, AlYN, AlGdN, GaScN and ZnMgO films: 7% off on 15 values (mark 10%); the changes are 37% off; 6 of 6 go the right way. This met our marks.", "The steepest slope of a uniform reversal's energy against its polarisation, in stress-free cells, against alloy films' coercive fields: 4.0 times as large on 9 values (mark 50%). This missed our marks. In clamped AlScN it's 6 times. Films switch by nuclei and moving walls.", "That slope's relative changes, against those of coercive fields: the changes are 39% off; 12 of 14 go the right way. This met our marks.", "Barriers have no measured values. Other dopants weren't checked, nor the effects of vacancies.", "VASP's r²SCAN+rVV10 differs by 1% on 6 barriers (of 228 meV per formula unit on average).", "In undoped crystals, on 24 barriers (of 409 meV per formula unit on average), the differences from the RPA are 3% for r²SCAN+rVV10, 4% for r²SCAN, 8% for PBEsol, 4% for LDA and 2% for HSE06.", "The free path is searched twice, the second time harder, and the lower sound one is kept. ", "Our DFT code warns that the Berry phases' mesh is coarse, but 2×2×4 k-points changed 7 polarisations by 0.2% at most.", "Another quasi-random arrangement of the dopants changed 12 uniform barriers by 4% on average, and 19 meV per formula unit at most."], "starting_state": {"r²SCAN+rVV10": {"a_A": 3.246, "c_A": 5.241, "c_over_a": 1.615, "mean_u": 0.379, "least_and_most_buckling_of_a_column_A": [0.3, 0.75], "volume_per_cation_site_A3": 23.92, "by_element": {"Ga": {"coordination": 3.9, "bond_A": 1.948, "bader_charge_e": 1.65}, "Ge": {"coordination": 3.9, "bond_A": 1.886, "bader_charge_e": 2.04}, "Ca": {"coordination": 4.0, "bond_A": 2.248, "bader_charge_e": 1.44}, "N": {"coordination": 3.6, "bond_A": 1.947, "bader_charge_e": -1.67}}}, "gap_eV": {"r²SCAN+rVV10": 1.33, "HSE06": 2.21}}, "uniform_reversal": {"by the layered hexagonal structure": {"motion": "Each buckled layer flattens, and buckles the other way.", "barrier_meV_per_formula_unit": {"r²SCAN+rVV10": 398.8, "r²SCAN": 408.0, "PBEsol": 370.3, "LDA": 380.2, "HSE06": 408.9}, "polarisation_uC_per_cm2": {"r²SCAN+rVV10": 127.7, "r²SCAN": 127.0, "PBEsol": 127.3, "LDA": 129.9}, "steepest_slope_as_a_field_there_and_back_MV_per_cm": {"r²SCAN+rVV10": [39.8, 39.9], "r²SCAN": [40.6, 40.3], "PBEsol": [37.5, 37.7], "LDA": [38.2, 38.4]}, "reversed_state's_energy_meV_per_formula_unit": {"r²SCAN+rVV10": -3.3, "r²SCAN": -3.0, "PBEsol": -2.7, "LDA": -3.3}, "r²SCAN+rVV10": {"anions'_mean_travel_against_the_cations_A": 1.27, "effective_charge_of_an_anion_over_that_travel_e": -3.0, "images": {"charge_switched_uC_per_cm2": [0.0, 5.0, 13.6, 28.2, 51.8, 85.7, 126.7, 168.4, 202.4, 226.4, 241.4, 250.2, 255.4], "energy_meV_per_formula_unit": [0.0, 18.1, 69.4, 149.9, 253.2, 355.0, 399.3, 354.2, 253.6, 150.6, 68.4, 15.2, -3.3], "largest_force_left_eV_per_A": 0.03}}, "top": {"r²SCAN+rVV10": {"a_A": 3.397, "c_A": 4.631, "c_over_a": 1.363, "mean_u": 0.4995, "least_and_most_buckling_of_a_column_A": [-0.01, 0.01], "volume_per_cation_site_A3": 23.14, "by_element": {"Ga": {"coordination": 3.7, "bond_A": 1.966, "bader_charge_e": 1.68}, "Ge": {"coordination": 4.2, "bond_A": 1.937, "bader_charge_e": 2.07}, "Ca": {"coordination": 4.7, "bond_A": 2.265, "bader_charge_e": 1.43}, "N": {"coordination": 3.6, "bond_A": 1.975, "bader_charge_e": -1.69}}}, "gap_eV": {"r²SCAN+rVV10": 1.31, "HSE06": 2.16}}}}, "lowest_free_path_found": {"search": "PET-MAD relaxed 10 paths, towards 1 reversed state. The one that was kept, by its r²SCAN+rVV10 top, began as the route by the layered hexagonal structure, taken by single columns. It has 20 high summits in PET-MAD, of which r²SCAN+rVV10 refined 1.", "barrier_meV_per_formula_unit": {"r²SCAN+rVV10": 83.3, "r²SCAN": 78.9, "PBEsol": 77.3, "LDA": 82.1, "HSE06": 75.9}, "r²SCAN+rVV10": {"barrier_eV_per_cell": 4.0, "barrier_over_the_lowest_uniform_one": 0.21, "columns_at_the_top": {"under a fifth of the way": 10, "on their way": 1, "over four fifths of the way": 13}}, "top": {"r²SCAN+rVV10": {"a_A": 3.257, "c_A": 5.3, "c_over_a": 1.628, "mean_u": 0.5154, "least_and_most_buckling_of_a_column_A": [-0.76, 0.77], "volume_per_cation_site_A3": 24.34, "by_element": {"Ga": {"coordination": 3.9, "bond_A": 1.945, "bader_charge_e": 1.65}, "Ge": {"coordination": 3.9, "bond_A": 1.889, "bader_charge_e": 2.05}, "Ca": {"coordination": 3.9, "bond_A": 2.261, "bader_charge_e": 1.45}, "N": {"coordination": 3.6, "bond_A": 1.944, "bader_charge_e": -1.68}}}, "gap_eV": {"r²SCAN+rVV10": 1.47, "HSE06": 2.37}}}, "changes": {"from": "GaN, stress-free", "the barrier to uniform reversal by the layered hexagonal structure, in meV per formula unit": {"r²SCAN+rVV10": -91.4, "r²SCAN": -87.4, "PBEsol": -97.8, "LDA": -106.8, "HSE06": -80.8, "methods_agree_on_the_sign": "yes"}, "the barrier on the lowest free path found, in meV per formula unit": {"r²SCAN+rVV10": -42.9, "r²SCAN": -41.1, "PBEsol": -41.2, "LDA": -44.5, "HSE06": -40.5, "methods_agree_on_the_sign": "yes"}, "the polarisation that reverses by the layered hexagonal structure, in μC/cm²": {"r²SCAN+rVV10": -6.5, "r²SCAN": -6.5, "PBEsol": -6.4, "LDA": -6.7, "methods_agree_on_the_sign": "yes"}}, "r²SCAN+rVV10_structure_at_the_top_by_the_layered_hexagonal_structure": {"cell_A": [[10.192, 0.0, 0.0], [0.0, 11.768, 0.0], [0.0, 0.0, 9.262]], "fractional_positions": {"Ga": "0.0011 0.9961 0.9789; 0.1643 0.2553 0.9688; 0.0010 0.1678 0.2186; 0.1637 0.4141 0.2185; 0.9970 0.9981 0.4601; 0.1632 0.2539 0.4705; 0.9937 0.1661 0.7207; 0.1479 0.4159 0.7189; 0.9992 0.5001 0.9733; 0.9977 0.6622 0.2242; 0.1695 0.9171 0.2226; 0.9959 0.5000 0.4670; 0.1566 0.7454 0.4721; 0.9905 0.6653 0.7180; 0.1601 0.9141 0.7189; 0.3354 0.1739 0.2230; 0.4982 0.4184 0.2226; 0.5003 0.2572 0.4844; 0.3251 0.4983 0.9519; 0.5062 0.7369 0.9729; 0.5035 0.9171 0.2161; 0.5116 0.7433 0.4672; 0.5111 0.9093 0.7239; 0.8352 0.2538 0.9707; 0.6629 0.1751 0.2227; 0.6714 0.9986 0.4624; 0.8331 0.2465 0.4685; 0.6725 0.1650 0.7179; 0.8392 0.4136 0.7180; 0.6730 0.4987 0.9611; 0.8379 0.7489 0.9765; 0.8324 0.9211 0.2132; 0.6717 0.5004 0.4794; 0.8351 0.7555 0.4624; 0.6870 0.6715 0.7189; 0.8384 0.9189 0.7253", "Ge": "0.1571 0.7461 0.9732; 0.5008 0.2646 0.9559; 0.3325 0.6558 0.2201; 0.3237 0.4993 0.4852; 0.8334 0.4145 0.2226; 0.6703 0.6579 0.2213", "Ca": "0.3343 0.9989 0.9726; 0.3387 0.9957 0.4670; 0.3270 0.1624 0.7166; 0.5029 0.4287 0.7168; 0.3313 0.6834 0.7188; 0.6686 0.0070 0.9738", "N": "0.9988 0.0022 0.2187; 0.1627 0.2517 0.2133; 0.9998 0.1659 0.4627; 0.1620 0.4212 0.4566; 0.0024 0.0041 0.7197; 0.1400 0.2598 0.7246; 0.9970 0.1649 0.9760; 0.1625 0.4220 0.9783; 0.9921 0.4954 0.2236; 0.1727 0.7369 0.2018; 0.9960 0.6632 0.4578; 0.1462 0.9010 0.4514; 0.9924 0.5036 0.7163; 0.1362 0.7563 0.7438; 0.9994 0.6612 0.9850; 0.1506 0.8995 0.9913; 0.3335 0.0057 0.2198; 0.5017 0.2580 0.2126; 0.3330 0.1910 0.4597; 0.4971 0.4283 0.4611; 0.3366 0.9652 0.7185; 0.5193 0.2470 0.7289; 0.3401 0.1953 0.9795; 0.4974 0.4280 0.9784; 0.3291 0.4983 0.2354; 0.4993 0.7223 0.2263; 0.3266 0.6631 0.4548; 0.5255 0.8987 0.4394; 0.3024 0.4962 0.6994; 0.5321 0.7494 0.7140; 0.3276 0.6607 0.9838; 0.5069 0.8889 0.9990; 0.6734 0.0102 0.2296; 0.8345 0.2565 0.2225; 0.6642 0.1709 0.4653; 0.8327 0.4140 0.4546; 0.6712 0.0002 0.7067; 0.8336 0.2519 0.7163; 0.6625 0.1966 0.9759; 0.8376 0.4181 0.9854; 0.6736 0.4956 0.2190; 0.8289 0.7487 0.2217; 0.6771 0.6607 0.4449; 0.8359 0.9169 0.4684; 0.6956 0.5131 0.7206; 0.8395 0.7550 0.7164; 0.6753 0.6596 0.9948; 0.8488 0.9061 0.9692"}}, "run_times": ["one route's r²SCAN+rVV10 relaxations and elastic bands in our DFT code, with starts and steps from PET-MAD (96 atoms): 685 s on 8 vCPUs (AMD EPYC 9755).", "a search for paths with PET-MAD, and its r²SCAN+rVV10 saddles in our DFT code, 2 runs (96 atoms): 3,026 to 6,715 s each on 16 vCPUs (AMD EPYC 9755, Intel Xeon Platinum 8375C).", "r²SCAN+rVV10 single points in our DFT code, with a search for lower electronic states and Bader charges (96 atoms): 820 s on 8 vCPUs (AMD EPYC 9755).", "the phases, bands and saddle relaxed again in r²SCAN, in our DFT code, with steps from PET-MAD (96 atoms): 1,343 s on 8 vCPUs (AMD EPYC 9755).", "r²SCAN single points in our DFT code, with a search for lower electronic states (96 atoms): 165 s on 8 vCPUs (AMD EPYC 9755).", "the phases, bands and saddle relaxed again in PBEsol, in our DFT code, with steps from PET-MAD (96 atoms): 686 s on 8 vCPUs (AMD EPYC 9755).", "PBEsol single points in our DFT code, with a search for lower electronic states (96 atoms): 98 s on 8 vCPUs (AMD EPYC 9755).", "the phases, bands and saddle relaxed again in LDA, in our DFT code, with steps from PET-MAD (96 atoms): 614 s on 8 vCPUs (AMD EPYC 9755).", "LDA single points in our DFT code, with a search for lower electronic states (96 atoms): 121 s on 8 vCPUs (AMD EPYC 9755).", "HSE06 single points in our DFT code, with a search for lower electronic states (96 atoms): 79 s on one H100.", "r²SCAN+rVV10 single points in our DFT code, with a search for lower electronic states and Berry phases (96 atoms): 255 s on 8 vCPUs (AMD EPYC 9755).", "r²SCAN single points in our DFT code, with a search for lower electronic states and Berry phases (96 atoms): 282 s on 8 vCPUs (AMD EPYC 9755).", "PBEsol single points in our DFT code, with a search for lower electronic states and Berry phases (96 atoms): 211 s on 8 vCPUs (AMD EPYC 9755).", "LDA single points in our DFT code, with a search for lower electronic states and Berry phases (96 atoms): 145 s on 8 vCPUs (AMD EPYC 9755)."]}